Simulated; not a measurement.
{"step": "CH3OH* → CH3* + OH*", "face": "IrSi(011)", "about": "Part of a network of reactions for the thermal atomic layer deposition of IrSi on itself. The slab was cut from the crystal at rev-vdW-DF2's lattice (a = 5.556, b = 3.295, c = 6.265 Å), and is 7.4 Å thick, with its lowest 50% of atoms held and Si outermost. In rev-vdW-DF2 it had the lowest surface energy, by only 1 to 3%, of 38 endings of 9 low-index faces that aren't polar, each in its smallest cell, at chemical potentials midway between those of the film's equilibria with its two neighbouring solids. In rev-vdW-DF2's tests of this slab with Cl, CO and an adatom, a finer k-mesh than the energies' moved an energy of adsorption by up to 0.03 eV (1.6%), and more held layers by 0.07 eV (4.1%), where the percentages are of those energies' mean size.", "method": "Plane-wave PAW DFT in our DFT code. rev-vdW-DF2 made the structures and vibrations, from starts that learned potentials proposed, and r²SCAN+rVV10, optB88-vdW and RPBE are single points on those structures. optB88-vdW is close kin to rev-vdW-DF2, so their agreement shows little, and RPBE has no dispersion, so it binds large fragments too weakly. A star marks what is adsorbed. Each fragment is alone in its cell on a clean face, where a film that grows is crowded and rough. Energies are electronic, with no zero-point energy unless they say so. The slab is Ir48Si48, with its lowest 48 atoms held, in a cell of 1.57 nm² by 25 Å, with a dipole correction. Its k-mesh is 2×2 shifted for structures and 2×2 shifted for energies, which are extrapolated from a Gaussian smearing of 0.2 eV. Each energy had a search for lower electronic states. rev-vdW-DF2's also tested for a magnet, and the other methods have spin only where it found one. Wavenumbers are with the slab held still, so by the reduced mass the stretch of a bond to one of its atoms is too low, by up to about half where that atom is much the lighter. Reactants and products are each at their lowest found, and apart, from runs that aren't among those timed here. Free molecules and solids were relaxed in rev-vdW-DF2 too, in cells and meshes of their own, and each method has one cutoff for them and the slab. Atoms count as bonded within 1.22 times the sum of their covalent radii plus 0.1 Å, and hollows of different stacking aren't told apart.", "search": "The learned potential PET-MAD began 18 scans and 40 guesses with the bonds half made, and refined the lowest, which it also tried at 24 other places. Another learned potential climbed from 32 copies of the lowest tops. DFT tried 3 of the lowest paths, and a lower one may exist. Moves between sites and conformers are taken to be faster than the step. One calculator jumped between all these structures, which is the likely cause of any warning on its trajectory's energy.", "known_errors": ["Against 15 barriers of small molecules on Ru, Rh, Ir and NiAl, derived from measurements (three are those of functionals that match molecular beams, one of them RPBE), the mean absolute error was 0.41 eV (46% of the mean size) in rev-vdW-DF2, 0.50 (55%) in r²SCAN+rVV10, 0.35 (39%) in optB88-vdW and 0.16 (18%) in RPBE. On average rev-vdW-DF2 put the 7 from the gas 0.56 eV (77%) too low, the 5 splittings on the surface 0.29 eV (31%) too low and the 3 recombinations 0.28 eV (22%) too high. In rev-vdW-DF2, 29 differences between them of over 0.2 eV (0.87 on average) were 58% off, and 86% had the right sign. So rev-vdW-DF2 missed our pass mark (0.2 eV and 25%, with differences under 50% off and 85% right in sign). RPBE met it. Trends between faces are barely tested. No measured case had a halogen, a precursor or a large ligand, or was on Mo or a silicide.", "A random 162 steps were searched again on PET-MAD alone, about three times as hard and from another seed. In rev-vdW-DF2 its top was over 0.1 eV lower (about 14% of a typical barrier) in 24, and that much higher in 11. Only 10 of the lower ones were converged saddles that lead to the products, and those were at most 0.5 eV lower.", "As a test of the program alone, VASP made r²SCAN+rVV10 single points on the same structures for 1099 steps of smaller fragments without spin. Its barriers differed from our DFT code's by a mean 0.004 eV (0.6% of their mean size), and by at most 0.03."], "outcome": "The top is a saddle that was converged on DFT's forces, with a negative curvature along its mode. DFT relaxations from its two sides gave the structures before and after it. Those could stop at 0.05 eV/Å, so either may be a shelf and no true minimum.", "top_above_the_reactants_eV": {"rev-vdW-DF2": 1.11, "r²SCAN+rVV10": 1.1, "optB88-vdW": 1.03, "RPBE": 1.16, "range": "0.13 eV, 12% of their mean size (0.08 eV without RPBE)"}, "top_above_the_free_molecule_eV": {"rev-vdW-DF2": 0.13, "r²SCAN+rVV10": -0.09, "optB88-vdW": 0.07, "RPBE": 0.77, "range": "0.86 eV, 325% of their mean size (0.22 eV without RPBE)", "signs": "differ"}, "reaction_energy_eV": {"rev-vdW-DF2": -1.69, "r²SCAN+rVV10": -1.88, "optB88-vdW": -1.74, "RPBE": -1.8, "range": "0.19 eV, 11% of their mean size (0.19 eV without RPBE)", "signs": "agree"}, "rates": {"about": "By transition-state theory, at kT/h over the highest in free energy of the top and the two sides, with no tunnelling, diffusion or count of equivalent paths. Where two fragments meet, a constant is per site, and is to be multiplied by both coverages. The adsorbate's atoms vibrate harmonically on a rigid slab, with imaginary modes and those under 50 cm⁻¹ raised to that, which understates the entropy of what is loosely bound.", "°C": [200, 300, 400], "forward": {"rev-vdW-DF2_zero_point_change_to_the_top_eV": -0.14, "rev-vdW-DF2_prefactor_over_the_top_at_300_°C_per_s": "7.9e+12", "log10_rate_constant_per_s": {"rev-vdW-DF2": [2.5, 4.4, 5.8], "r²SCAN+rVV10": [2.5, 4.4, 5.8], "optB88-vdW": [3.4, 5.1, 6.4], "RPBE": [2.0, 4.0, 5.4], "range": [1.4, 1.1, 1.0], "range_without_RPBE": [0.9, 0.7, 0.6]}}, "backward": {"rev-vdW-DF2_zero_point_change_to_the_top_eV": -0.04, "rev-vdW-DF2_prefactor_over_the_top_at_300_°C_per_s": "6.6e+12", "log10_rate_constant_per_s": {"rev-vdW-DF2": [-16.6, -11.4, -7.8], "r²SCAN+rVV10": [-18.5, -13.0, -9.1], "optB88-vdW": [-16.3, -11.2, -7.6], "RPBE": [-18.3, -12.8, -9.0], "range": [2.2, 1.8, 1.5], "range_without_RPBE": [2.2, 1.8, 1.5]}}, "from_the_gas": {"about": "Of an ideal gas that is trapped at every collision, and then either leaves or takes this step, on 15 sites a nm².", "collisions_per_site_and_s_at_10_Pa": [14000.0, 13000.0, 12000.0], "log10_chance_per_collision": {"rev-vdW-DF2": [-4.2, -3.9, -3.7], "r²SCAN+rVV10": [-1.8, -2.0, -2.0], "optB88-vdW": [-3.6, -3.4, -3.2], "RPBE": [-11.0, -9.5, -8.5], "range": [9.2, 7.5, 6.5], "range_without_RPBE": [2.4, 1.9, 1.7]}}}, "in_rev-vdW-DF2": {"apart": {"CH3OH*": "O to 1 Si", "CH3*": "C to 1 Si", "OH*": "O to 1 Si"}, "along_the_path": {"before": {"eV_against_the_top_on_the_structures_mesh": -1.08, "parting_C1–O5_Å": 1.48, "bonded": "O to 1 Si"}, "top": {"eV_against_the_top_on_the_structures_mesh": 0.0, "parting_C1–O5_Å": 2.2, "bonded": "O to 1 Si"}, "after": {"eV_against_the_top_on_the_structures_mesh": -1.79, "parting_C1–O5_Å": 3.62, "bonded": "C to 1 Ir; O to 1 Si"}}, "at_the_top": {"bonds_to_the_slab_Å": {"O5–Si(s)": [1.73]}, "own_bonds_Å": {"C1–H2": 1.09, "C1–H3": 1.09, "C1–H4": 1.09, "O5–H6": 0.98}, "bader_charge_e": -0.51, "bader_charges_e": {"C1": -0.04, "H2": 0.06, "H3": 0.09, "H4": 0.08, "O5": -1.26, "H6": 0.56}, "work_function_eV": {"clean": 4.95, "with_it": 4.62}, "moment_of_the_cell_μB": 0.45, "largest_move_of_a_slab_atom_Å": 0.16, "wavenumbers_cm-1": "350i 73 115 152 161 196 449 504 551 672 862 907 1346 1363 2977 3168 3189 3604", "structure_Å": "C1 0.00 0.00 2.13; H2 0.20 -0.11 3.20; H3 0.28 0.92 1.63; H4 -0.26 -0.88 1.54; O5 -2.07 0.72 1.87; H6 -2.62 0.03 2.29; Si(s) -2.31 0.78 0.16"}}, "notes": ["The top's structure and vibrations were found without spin. Its single point has spin, which lowers it by 0.03 eV in rev-vdW-DF2.", "No barrier was sought between the gas and its adsorbed state."], "run_times": ["a search for a fragment's poses with the learned potential PET-MAD (102 atoms): 242 s on 16 vCPUs (AMD EPYC).", "a search for a step's saddles with the learned potential PET-MAD (102 atoms): 1,953 s on 16 vCPUs (Intel Xeon).", "rev-vdW-DF2 search for a saddle and its ends in our DFT code, with the learned potential PET-MAD choosing the steps (102 atoms): 2,811 s on 16 vCPUs (Intel Xeon).", "rev-vdW-DF2 relaxation of a slab in our DFT code (96 atoms): 55 s on 16 vCPUs (AMD EPYC).", "rev-vdW-DF2 single point on a slab in our DFT code, with a search for lower electronic states, 3 runs (96 to 102 atoms): 29 to 533 s each on 16 vCPUs (AMD EPYC).", "r²SCAN+rVV10 single point on a slab in our DFT code, with a search for lower electronic states, 2 runs (96 to 102 atoms): 116 to 2,175 s each on 16 vCPUs (AMD EPYC, Intel Xeon).", "optB88-vdW single point on a slab in our DFT code, with a search for lower electronic states, 2 runs (96 to 102 atoms): 31 to 200 s each on 16 vCPUs (AMD EPYC).", "RPBE single point on a slab in our DFT code, with a search for lower electronic states, 2 runs (96 to 102 atoms): 21 to 166 s each on 16 vCPUs (AMD EPYC).", "searches for saddles and their ends with a learned potential, and not DFT (102 atoms): 50 s on one shared H100.", "rev-vdW-DF2 force constants of an adsorbate by finite differences in our DFT code (102 atoms): 643 s on 16 vCPUs (AMD EPYC)."]}